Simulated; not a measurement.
{"formula": "MnSbO4", "space_group": "Cmmm", "property": "electronic permittivity and Born charges", "method": {"name": "HSE06 perturbation theory, with the ions held, on the structure from r²SCAN+U (U = 1.7 eV on Mn), in its magnetic order and averaged over that order's domains", "program": "dft", "known_error": "In our tests of HSE06 on 15 magnetic insulators, beside four in which it gave no value or didn't finish, the electronic permittivity was typically 6% from the measured one, and no crystal's mean error was much over 10%, except in two compounds of Eu, whose values were 20 and 51% too high."}, "notes": ["The indices and the reflectance, at normal incidence, hold well below the gap and above the vibrations, and the polarisability is by Clausius and Mossotti's relation. A single permittivity is a mean over directions, and the single index and the reflectance follow from the mean electronic permittivity. The principal indices are listed lowest first, and the birefringence is their spread.", "Tensors have x along a and y in the plane of a and b, and a Born tensor is that of the atom at its site's listed position, with a row for each direction of the field. An element's sites are numbered in the structure's order.", "The structure's stability wasn't tested in HSE06.", "The values leave out spin–orbit coupling.", "The remaining notes are on the crystal's structure and ground state.", "In our tests on oxides, the gap in r²SCAN with a U missed measured ones by 0.5 eV on average, and was about as often too wide as too narrow.", "r²SCAN+U can choose the wrong magnetic order, or give one to a crystal that really has none."], "caution": "Some of these results are doubtful; see the notes after them.", "values": {"electronic_permittivity": 4.38, "refractive_index": 2.09, "principal_refractive_indices": [1.905, 2.09, 2.267], "birefringence": 0.362, "reflectance_below_the_gap": 0.125, "electronic_polarisability_Å3_per_formula_unit": 8.64, "electronic_permittivity_tensor": [[4.37, 0, 0], [0, 3.63, 0], [0, 0, 5.14]], "born_charges_e": [{"site": "Mn", "mean": 3.45, "tensor": [[2.66, 0, 0], [0, 3.12, 0], [0, 0, 4.57]]}, {"site": "Sb", "mean": 4.92, "tensor": [[5.89, 0, 0], [0, 3.49, 0], [0, 0, 5.39]]}, {"site": "O1", "mean": -2.17, "tensor": [[-2.87, 0, 0], [0, -1.08, 0], [0, 0, -2.56]]}, {"site": "O2", "mean": -2.02, "tensor": [[-1.41, 0, 0], [0, -2.23, 0], [0, 0, -2.42]]}]}, "structure": {"cell": {"a": 6.445, "b": 7.066, "c": 3.001}, "sites": [["Mn", "2a", 0, 0, 0], ["Sb", "2c", 0.5, 0, 0.5], ["O", "4h", 0.1906, 0, 0.5], ["O", "4i", 0, 0.3164, 0]], "relaxed_in": "r²SCAN+U (U = 1.7 eV on Mn)", "starting_structure": "a calculated one from the Alexandria database"}, "ground_state": {"method": "r²SCAN+U", "program": "dft", "energy_above_hull_meV_per_atom": 0, "magnetic_order": "antiferromagnetic"}, "notes_on_the_results": {"notes": ["Those differ slightly, which adds to the error of any difference between the runs, and can by itself fail a check.", "The field's k-mesh was a little too coarse. So HSE06's response is corrected by half of the change that PBEsol+U shows from that mesh to a converged one, since HSE06's electronic permittivity changed by about that share in our tests. Uncorrected, the mean electronic permittivity is 4.33."]}, "run_times": {"this_property": ["HSE06 single point (12 atoms, 30 k-points, spin-polarised): 79 s on 16 vCPUs (AMD EPYC).", "HSE06 DFPT permittivity and Born charges with their ground state (12 atoms, 30 k-points, spin-polarised): 12 min on 16 vCPUs (AMD EPYC).", "PBEsol+U single point, 2 runs (12 atoms, 64 k-points, spin-polarised): 10 s each on 4 vCPUs (AMD EPYC).", "PBEsol+U search for the lowest filling of the orbitals, 2 runs (12 atoms, 3×3×3 k-mesh, spin-polarised, light settings): 4 s each on 4 vCPUs (AMD EPYC).", "PBEsol+U single point, 3 runs (12 atoms, spin-polarised): from 7 s (36 k-points, light settings) to 22 s (288 k-points) on 4 vCPUs (AMD EPYC), summing to 36 s.", "PBEsol+U single point with band energies, 2 runs (12 atoms, 288 k-points, spin-polarised): 9 s (bands at 35 k-points) and 12 s (bands at 134 k-points) on 16 vCPUs (AMD EPYC).", "PBEsol+U DFPT permittivity and Born charges with their ground state (12 atoms, 30 k-points, spin-polarised): 44 s on 16 vCPUs (AMD EPYC).", "PBEsol+U DFPT permittivity and Born charges with their ground state (12 atoms, 120 k-points, further k-points of its own for the field's response, spin-polarised): 31 s on 16 vCPUs (AMD EPYC).", "Together these used 4.2 vCPU-hours."]}}